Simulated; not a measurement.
{"formula": "Mn7SiO12", "space_group": "I4_1/acd", "property": "relaxed structure and ground state", "method": {"name": "PBE+D3", "program": "dft", "in_general": "The crystal is relaxed with density functional theory in a plane-wave PAW code, using PBE+D3, with spin. That is PBE, a GGA functional, with the D3(BJ) correction for dispersion forces. DFT starts from a learned potential's guess (PET-MAD or PET-OMat) where that lies near the starting structure, and from the starting structure too where the guess goes far. A few collinear magnetic orders are tried wherever a moment survives, and the relaxation keeps the starting symmetry unless such an order lowers it. All this is at 0 K, for perfectly ordered crystals, without zero-point energy, spin–orbit coupling or a Hubbard U."}, "caution": "Some of these results are doubtful; see the notes after them.", "structure": {"origin_choice": 2, "cell": {"a": 9.484, "c": 18.656}, "sites": [["Mn", "8b", 0, 0.25, 0.125], ["Mn", "16c", 0, 0, 0], ["Mn", "16e", 0.0337, 0, 0.25], ["Mn", "16f", 0.2317, 0.4817, 0.125], ["Si", "8a", 0, 0.25, 0.375], ["O", "32g", 0.0712, 0.1288, 0.9253], ["O", "32g", 0.098, 0.1014, 0.6932], ["O", "32g", 0.1473, 0.0699, 0.0562]], "relaxed_in": "PBE+D3", "starting_structure": "a measured one from the Crystallography Open Database", "before_relaxation": {"space_group": "I4_1/acd", "origin_choice": 2, "cell": {"a": 9.427, "c": 18.695}, "sites": [["Mn", "8b", 0, 0.25, 0.125], ["Mn", "16c", 0, 0, 0], ["Mn", "16e", 0.0337, 0, 0.25], ["Mn", "16f", 0.2326, 0.4826, 0.125], ["Si", "8a", 0, 0.25, 0.375], ["O", "32g", 0.078, 0.134, 0.9254], ["O", "32g", 0.105, 0.1003, 0.6961], ["O", "32g", 0.1452, 0.0734, 0.0568]]}}, "values": {"volume_Å3_per_atom": 10.49, "density_g_per_cm3": 4.79, "formation_energy_eV_per_atom": -1.856, "band_gap_eV": 0.2, "least_direct_gap_eV": 0.21, "magnetic_order": "antiferromagnetic", "net_spin_moment_μB_per_formula_unit": 0.0, "largest_atomic_spin_moment_μB": 3.9}, "measured": ["Measured at an unlisted temperature: a = 9.427 Å and c = 18.695 Å (Miletich et al., Physics and Chemistry of Minerals, 1998; COD 9006542). The relaxed volume is 1.0% larger. In the measured cell, the relaxed fractional coordinates put every atom within 0.09 Å of its measured place."], "notes_on_the_results": {"notes": ["Relaxed Mn₇SiO₁₂: space group I4_1/acd, 80 atoms in the primitive cell, 10.49 Å³ per atom, 4.79 g/cm³", "Neighbours: Mn1 has 8 O (4 at 2.11 and 4 at 2.55 Å). Mn2 and Mn4 have 6 O (4 at 1.87 to 1.97 and 2 at 2.27 to 2.28 Å) [MnO₆ octahedron, uneven bonds, angles 81 to 102°]. Mn3 has 6 O (2 at 1.90, 2 at 1.99 and 2 at 2.35 Å). Si has 4 O at 1.63 Å [SiO₄ tetrahedron]. O1 has 1 Si at 1.63 Å and 3 Mn (1 at 1.97, 1 at 2.27 and 1 at 2.35 Å). O2 has 4 Mn at 1.90 to 2.28 Å. O3 has 4 Mn (3 at 1.87 to 1.99 and 1 at 2.55 Å). The shortest Mn–Mn distance is 3.11 Å and Mn–Si 3.33 Å.", "Formation energy: −1.856 eV per atom, from antiferromagnetic γ-Mn (space group I4/mmm, not its usual form), Si (space group Fd-3m) and O₂ molecules.", "D3's coefficients for Mn aren't steady in this crystal. As its lengths go from 85% to 102%, their change moves D3's energy by 108 meV per atom, by the program s-dftd3. In our tests of HSE06+D3, crystals in which it moved by over 8 meV per atom typically came out 2% larger in volume than in r²SCAN+rVV10, and others 3% smaller. So this cell and its energy may be false.", "Magnetism: antiferromagnetic, with no net moment. Spins are parallel out to 3.14 Å, and opposed in half of the Mn2–Mn4 pairs at 3.21 Å and in half of the Mn3–Mn4 pairs at 3.23 Å. The moments within atomic spheres, whose radii are about 0.4 of each atom's shortest bond and so grow with it, are Mn1 ±3.90; Mn2 ±3.10 and ±3.05; Mn3 ±3.22, ±3.11 and ±3.03; Mn4 ±3.17; O1 ±0.09 and ±0.02; O2 0.00; O3 0.00 μB.", "This is the lowest state found from 81 collinear starts. On the structure relaxed from parallel spins, rougher runs with fewer k-points give the states these energies in meV per Mn, by the share of pairs that are opposed: this order (none of Mn1–Mn4 at 3.10 Å, none of Mn2–Mn3 at 3.13 Å, half of Mn2–Mn4 at 3.22 Å and half at 3.48 Å), −23; none of Mn1–Mn4 at 3.10 Å, all of Mn2–Mn3 at 3.13 Å, all of Mn2–Mn4 at 3.22 Å and all at 3.48 Å, −20; none of Mn1–Mn4 at 3.10 Å, 1/4 of Mn2–Mn3 at 3.13 Å, half of Mn2–Mn4 at 3.22 Å and half at 3.48 Å, −16.7; all of Mn1–Mn4 at 3.10 Å, half of Mn2–Mn3 at 3.13 Å, half of Mn2–Mn4 at 3.22 Å and half at 3.48 Å, −13.9; parallel, 0. With each relaxed and with the full k-points, this state lies 30 meV per Mn below parallel spins. The list leaves out further states, from −16.0 up.", "This order shifts atoms by up to 0.04 Å, which is averaged out in the structure above. Before that averaging, half of Mn1 has 8 O (4 at 2.10 to 2.13 and 4 at 2.52 to 2.60 Å) and half has 8 O (4 at 2.11 to 2.13 and 4 at 2.50 to 2.61 Å); 1/4 of Mn3 has 6 O (2 at 1.91, 2 at 2.00 and 2 at 2.34 Å), 1/4 has 6 O (2 at 1.88, 2 at 2.00 and 2 at 2.35 Å) and half has 6 O (4 at 1.89 to 2.00 and 2 at 2.34 to 2.35 Å).", "Band gap (PBE+D3): 0.20 eV, indirect. The least direct gap is 0.21 eV. That is in the zone of the magnetic cell, which is twice as large as the crystal's primitive cell and folds its bands."], "on_the_method": {"caveats": ["D3's coefficients for Mn aren't steady in this crystal. As its lengths go from 85% to 102%, their change moves D3's energy by 108 meV per atom, by the program s-dftd3. In our tests of HSE06+D3, crystals in which it moved by over 8 meV per atom typically came out 2% larger in volume than in r²SCAN+rVV10, and others 3% smaller. So this cell and its energy may be false.", "D3's coefficients change steeply with this crystal's size, which may have given it a false cell, energy, modulus or magnetic order."]}}, "run_times": {"this_calculation": ["The learned potential PET-OMat, first guess at the structure, which DFT may not use (80 atoms): 14 s on 4 vCPUs (AMD EPYC).", "PBE+D3 single point, 87 runs (spin-polarised): from 16 s (80 atoms, 16 k-points, light settings) to 11 min (160 atoms, 64 k-points) on 16 vCPUs, summing to 68 min.", "PBE+D3 relaxation, 3 runs (spin-polarised): from 74 s (80 atoms, 3×3×3 k-mesh, 7 steps) to 15 min (160 atoms, 18 k-points, 10 steps) on 16 vCPUs (Intel Xeon), summing to 18 min.", "PBE+D3 single point with band energies, 3 runs (160 atoms, 64 k-points, spin-polarised): from 8.2 min (bands at 10 k-points) to 12 min (bands at 21 k-points) on 16 vCPUs, summing to 32 min.", "s-dftd3, D3 dispersion energies at several volumes (80 atoms): 1 s on 4 vCPUs (AMD EPYC).", "Together these used 31 vCPU-hours."]}}